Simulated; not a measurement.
{"step": "AlI* → Al* + I*", "face": "η₂-CuAl(001)", "about": "Part of a network of reactions for the thermal atomic layer deposition of CuAl on itself. The slab was cut from the crystal at rev-vdW-DF2's lattice (a = 12.064, b = 4.085, c = 6.914 Å), and is 11.3 Å thick, with its lowest 70% of atoms held and Al and Cu outermost. That cell is monoclinic, with β = 124.9°. In rev-vdW-DF2 it had the lowest surface energy of 43 endings of 6 low-index faces that aren't polar, each in its smallest cell, at chemical potentials midway between those of the film's equilibria with its two neighbouring solids. In rev-vdW-DF2's tests of this slab with Cl, CO and an adatom, a finer k-mesh than the energies' moved an energy of adsorption by up to 0.02 eV (1.6%), a wider cell (where the site was the same) by 0.01 eV (1.1%), and more held layers by 0.05 eV (3.6%), where the percentages are of those energies' mean size. The film is taken to be this form of the crystal, though it may grow in another, or be amorphous.", "method": "Plane-wave PAW DFT in our DFT code. rev-vdW-DF2 made the structures and vibrations, from starts that learned potentials proposed, and r²SCAN+rVV10, optB88-vdW and RPBE are single points on those structures. optB88-vdW is close kin to rev-vdW-DF2, so their agreement shows little, and RPBE has no dispersion, so it binds large fragments too weakly. A star marks what is adsorbed. Each fragment is alone in its cell on a clean face, where a film that grows is crowded and rough. Energies are electronic, with no zero-point energy unless they say so. The slab is Al60Cu55, with its lowest 80 atoms held, in a cell of 1.23 nm² by 27.5 Å, with a dipole correction. Its k-mesh is 2×2 shifted for structures and 3×3 shifted for energies, which are extrapolated from a Gaussian smearing of 0.2 eV. Each energy had a search for lower electronic states. rev-vdW-DF2's also tested for a magnet, and the other methods have spin only where it found one. Wavenumbers are with the slab held still, so by the reduced mass the stretch of a bond to one of its atoms is too low, by up to about half where that atom is much the lighter. Reactants and products are each at their lowest found, and apart, from runs that aren't among those timed here. Free molecules and solids were relaxed in rev-vdW-DF2 too, in cells and meshes of their own, and each method has one cutoff for them and the slab. Atoms count as bonded within 1.22 times the sum of their covalent radii plus 0.1 Å, and hollows of different stacking aren't told apart.", "search": "The learned potential PET-MAD began 18 scans and 40 guesses with the bonds half made, and refined the lowest, which it also tried at 24 other places. Another learned potential climbed from 32 copies of the lowest tops. DFT tried 2 of the lowest paths, and a lower one may exist. Moves between sites and conformers are taken to be faster than the step. One calculator jumped between all these structures, which is the likely cause of any warning on its trajectory's energy.", "known_errors": ["Against 15 barriers of small molecules on Ru, Rh, Ir and NiAl, derived from measurements (three are those of functionals that match molecular beams, one of them RPBE), the mean absolute error was 0.41 eV (46% of the mean size) in rev-vdW-DF2, 0.50 (55%) in r²SCAN+rVV10, 0.35 (39%) in optB88-vdW and 0.16 (18%) in RPBE. On average rev-vdW-DF2 put the 7 from the gas 0.56 eV (77%) too low, the 5 splittings on the surface 0.29 eV (31%) too low and the 3 recombinations 0.28 eV (22%) too high. In rev-vdW-DF2, 29 differences between them of over 0.2 eV (0.87 on average) were 58% off, and 86% had the right sign. So rev-vdW-DF2 missed our pass mark (0.2 eV and 25%, with differences under 50% off and 85% right in sign). RPBE met it. Trends between faces are barely tested. No measured case had a halogen, a precursor or a large ligand, or was on Mo or a silicide.", "In all 26 whole reactions that were checked against tabulated enthalpies (of metal halides, carbonyls and RuO₄), all four methods put the way from the gaseous precursor to the film too far uphill, by a mean 1.6 to 1.9 eV a molecule (47% to 57% of the mean size). Their spread doesn't show this error, and how it's shared among the steps is unknown.", "A random 162 steps were searched again on PET-MAD alone, about three times as hard and from another seed. In rev-vdW-DF2 its top was over 0.1 eV lower (about 14% of a typical barrier) in 24, and that much higher in 11. Only 10 of the lower ones were converged saddles that lead to the products, and those were at most 0.5 eV lower.", "As a test of the program alone, VASP made r²SCAN+rVV10 single points on the same structures for 1099 steps of smaller fragments without spin. Its barriers differed from our DFT code's by a mean 0.004 eV (0.6% of their mean size), and by at most 0.03."], "outcome": "The top is a saddle that was converged on DFT's forces, with a negative curvature along its mode. DFT relaxations from its two sides gave the structures before and after it. Those could stop at 0.05 eV/Å, so either may be a shelf and no true minimum.", "top_above_the_reactants_eV": {"rev-vdW-DF2": 0.15, "r²SCAN+rVV10": 0.25, "optB88-vdW": 0.15, "RPBE": 0.18, "range": "0.10 eV, 55% of their mean size (0.10 eV without RPBE)"}, "top_above_the_free_molecule_eV": {"rev-vdW-DF2": -1.96, "r²SCAN+rVV10": -2.11, "optB88-vdW": -1.97, "RPBE": -1.4, "range": "0.71 eV, 38% of their mean size (0.15 eV without RPBE)", "signs": "agree"}, "reaction_energy_eV": {"rev-vdW-DF2": -0.14, "r²SCAN+rVV10": -0.07, "optB88-vdW": -0.18, "RPBE": -0.14, "range": "0.11 eV, 83% of their mean size (0.11 eV without RPBE)", "signs": "agree"}, "rates": {"about": "By transition-state theory, at kT/h over the highest in free energy of the top and the two sides, with no tunnelling, diffusion or count of equivalent paths. Where two fragments meet, a constant is per site, and is to be multiplied by both coverages. The adsorbate's atoms vibrate harmonically on a rigid slab, with imaginary modes and those under 50 cm⁻¹ raised to that, which understates the entropy of what is loosely bound.", "°C": [200, 300, 400], "forward": {"rev-vdW-DF2_zero_point_change_to_the_top_eV": -0.01, "rev-vdW-DF2_prefactor_over_the_top_at_300_°C_per_s": "1.6e+12", "log10_rate_constant_per_s": {"rev-vdW-DF2": [10.7, 11.0, 11.2], "r²SCAN+rVV10": [9.6, 10.0, 10.4], "optB88-vdW": [10.7, 11.0, 11.2], "RPBE": [10.4, 10.7, 11.0], "range": [1.1, 1.0, 0.8], "range_without_RPBE": [1.1, 1.0, 0.8]}}, "backward": {"rev-vdW-DF2_zero_point_change_to_the_top_eV": -0.01, "rev-vdW-DF2_prefactor_over_the_top_at_300_°C_per_s": "2.0e+12", "log10_rate_constant_per_s": {"rev-vdW-DF2": [9.3, 9.8, 10.2], "r²SCAN+rVV10": [8.9, 9.5, 9.9], "optB88-vdW": [8.9, 9.5, 9.9], "RPBE": [9.0, 9.6, 10.0], "range": [0.4, 0.3, 0.3], "range_without_RPBE": [0.4, 0.3, 0.3]}}, "from_the_gas": {"about": "Of an ideal gas that is trapped at every collision, and then either leaves or takes this step, on 15 sites a nm².", "collisions_per_site_and_s_at_10_Pa": [6500.0, 5900.0, 5500.0], "log10_chance_per_collision": {"rev-vdW-DF2": [0.0, 0.0, 0.0], "r²SCAN+rVV10": [0.0, 0.0, 0.0], "optB88-vdW": [0.0, 0.0, 0.0], "RPBE": [0.0, 0.0, 0.0], "range": [0.0, 0.0, 0.0], "range_without_RPBE": [0.0, 0.0, 0.0]}}}, "in_rev-vdW-DF2": {"apart": {"AlI*": "Al to 3 Al and 2 Cu; I to 1 Al", "Al*": "Al to 3 Al and 2 Cu", "I*": "I to 2 Al"}, "along_the_path": {"before": {"eV_against_the_top_on_the_structures_mesh": -0.12, "parting_Al1–I2_Å": 2.74, "bonded": "Al to 3 Al and 2 Cu; I to 1 Al"}, "top": {"eV_against_the_top_on_the_structures_mesh": 0.0, "parting_Al1–I2_Å": 3.21, "bonded": "Al to 3 Al and 2 Cu; I to 2 Al"}, "after": {"eV_against_the_top_on_the_structures_mesh": -0.09, "parting_Al1–I2_Å": 4.54, "bonded": "Al to 3 Al and 2 Cu; I to 1 Al"}}, "at_the_top": {"bonds_to_the_slab_Å": {"Al1–Al(s)": [2.61, 2.69, 2.83], "Al1–Cu(s)": [2.62, 2.83], "I2–Al(s)": [2.78, 3.19]}, "own_bonds_Å": {"Al1–I2": 3.21}, "bader_charge_e": -0.34, "bader_charges_e": {"Al1": 0.32, "I2": -0.66}, "work_function_eV": {"clean": 4.09, "with_it": 4.42}, "d_band_centre_of_the_bonded_atoms_when_clean_eV": -3.68, "largest_move_of_a_slab_atom_Å": 0.3, "wavenumbers_cm-1": "32i 41 92 155 168 212", "structure_Å": "Al1 0.00 0.00 1.53; I2 2.47 -1.81 2.49; Cu(s) 0.19 -0.03 -1.29; Al(s) 2.36 -0.47 0.06; Al(s) -1.25 1.78 -0.05; Cu(s) 1.24 1.81 0.12; Al(s) -1.02 -2.02 0.24; Al(s) 2.47 -4.00 0.16"}}, "notes": ["No barrier was sought between the gas and its adsorbed state."], "run_times": ["a search for a fragment's poses with the learned potential PET-MAD (117 atoms): 221 s on 16 vCPUs (Intel Xeon).", "a search for a step's saddles with the learned potential PET-MAD (117 atoms): 331 s on 16 vCPUs (AMD EPYC).", "rev-vdW-DF2 search for a saddle and its ends in our DFT code, with the learned potential PET-MAD choosing the steps (117 atoms): 2,798 s on 16 vCPUs (Intel Xeon).", "rev-vdW-DF2 relaxation of a slab in our DFT code (115 atoms): 109 s on 16 vCPUs (Intel Xeon).", "rev-vdW-DF2 single point on a slab in our DFT code, with a search for lower electronic states, 3 runs (115 to 117 atoms): 61 to 696 s each on 16 vCPUs (AMD EPYC, Intel Xeon).", "r²SCAN+rVV10 single point on a slab in our DFT code, with a search for lower electronic states, 2 runs (115 to 117 atoms): 171 to 192 s each on 16 vCPUs (AMD EPYC).", "optB88-vdW single point on a slab in our DFT code, with a search for lower electronic states, 2 runs (115 to 117 atoms): 60 to 266 s each on 16 vCPUs (AMD EPYC, Intel Xeon).", "RPBE single point on a slab in our DFT code, with a search for lower electronic states, 2 runs (115 to 117 atoms): 43 to 54 s each on 16 vCPUs (AMD EPYC).", "searches for saddles and their ends with a learned potential, and not DFT (117 atoms): 9 s on one shared H100.", "rev-vdW-DF2 force constants of an adsorbate by finite differences in our DFT code (117 atoms): 220 s on 16 vCPUs (AMD EPYC)."]}